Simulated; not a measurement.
{"formula": "LaCu2Ga3", "space_group": "P6/mmm", "property": "plasma frequency and Fermi velocity", "method": {"name": "r²SCAN", "program": "The DFT code and BoltzTraP2 26.3.1", "known_error": "In our tests on 28 metals, its plasma frequencies missed the measured ones by 13% in the median and were mostly too high, most of all in the magnets Fe and FeSn, at 1.7 and 2.6 times the measured."}, "notes": ["BoltzTraP2 interpolated the bands from 396 irreducible k-points. The sums over the Fermi surface are at 300 K, without spin–orbit coupling. The plasma frequency is Drude's, unscreened. All electrons are taken to have one mean free path λ, which isn't calculated. Correlations that make electrons heavier are left out."], "values": {"plasma_frequency_eV": 5.11, "rms_fermi_velocity_1e5_m_per_s": 7.77, "resistivity_times_mean_free_path_1e-16_ohm_m2": 15.0, "lowest_plasma_frequency_eV": 4.91, "highest_plasma_frequency_eV": 5.21, "resistivity_times_mean_free_path_along_best_axis_1e-16_ohm_m2": 14.3, "resistivity_times_mean_free_path_along_worst_axis_1e-16_ohm_m2": 16.6}, "structure": {"cell": {"a": 5.407, "c": 4.095}, "sites": [["La", "1a", 0, 0, 0], ["Cu", "2c", "1/3", "2/3", 0], ["Ga", "3g", 0.5, 0, 0.5]], "relaxed_in": "r²SCAN", "starting_structure": "a calculated one from the Open Quantum Materials Database"}, "ground_state": {"method": "r²SCAN", "program": "dft", "energy_above_hull_meV_per_atom": 46, "magnetic_order": "none"}, "notes_on_the_results": {"notes": ["The plasma frequency is 5.21 eV in the ab plane and 4.91 along c, with a root mean square of 5.11. On their own k-mesh, these sums have 0.29 states per eV and atom at the Fermi level.", "The resistivity times λ is 14.3 × 10⁻¹⁶ Ω m² in the ab plane and 16.6 along c, with a harmonic mean of 15.0."]}, "run_times": {"this_property": ["r²SCAN single point with band energies, 4 runs (6 atoms, 640 k-points): from 10 s (bands at 72 k-points) to 20 s (bands at 320 k-points) on 4 vCPUs (AMD EPYC), summing to 61 s.", "r²SCAN single point with band energies (6 atoms, 640 k-points, bands at 396 k-points): 8 s on 16 vCPUs (AMD EPYC).", "BoltzTraP2, band interpolation and Boltzmann transport, 3 runs (6 atoms, 5 bands): from 7 s (72 irreducible k-points) to 10 s (396 irreducible k-points) on 4 vCPUs (AMD EPYC), summing to 26 s.", "Together these used 7.9 vCPU-minutes."]}}